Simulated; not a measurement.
{"what": "Modifying a surface, as before an etch: added S, on bare Mo(211)", "coverage": "1 S atom in the cell, which is 1.0 per nm², or 1/8 for each (1×1) cell of the unreconstructed face", "series": "The coverage changes, through 1, 2, 4, 6, 8, 12 and 16 in the cell.", "method": "Plane-wave PAW DFT in our DFT code, with a smooth cutoff centred on 570 eV, a shifted 3×4 mesh, a dipole correction, and Gaussian smearing of 0.2 eV, extrapolated to zero. Slabs and gases were relaxed in r²SCAN+rVV10. RPBE and rev-vdW-DF2 are single points on the r²SCAN+rVV10 structures and lattice, and of those only rev-vdW-DF2 has dispersion. The cell keeps the untreated lattice, so a modified layer can be strained. Energies have no zero-point, thermal or spin–orbit terms, and none is a barrier. Each slab's energy had a search for lower electronic states, spin-polarised ones included. Each gas is the lowest of a few shapes, in each functional's own lowest spin, which needn't be the measured ground state.", "starting_surface": "Mo₆₄, over 96.8 Å². The slab was cut from the bulk crystal, with 8 atomic layers. The lowest 3 are held at the bulk's places.", "search": "Basin hopping with short anneals, on the learned potentials PET-MAD-XS and PET-MAD-S (1.6), which have no spin, tried 6,110 structures, with the added atoms on the surface, in its bonds and beneath it. The surface's own atoms could move, but none was added or lost. A structure didn't count if a molecule had come off, if two like added atoms had bonded, if one lay among the held atoms, or if it stood over 6 Å above the starting top. DFT calculated 3 of them and relaxed 2, with PET-MAD-S choosing the optimiser's steps. The lowest in this cell needn't be the real surface's form, nor one that it can reach.", "known_errors": "This kind's check against measurements passed for structures, and missed for energies and levels. In r²SCAN+rVV10, 25 bond lengths of adatoms on metals, Si and Ge were off by a mean 1.3% (0.03 Å), and the commonest site was right in all 30 layers, though for I on Ni(100) the lowest structure was a rebuilt one, and not the measured overlayer. It overbound H, O, Cl and I on metals by a mean 12% of the bond to the free atom (0.41 eV in 14 cases, against a mark of 8%), and by 28% in the four with a halogen. On those 14, rev-vdW-DF2 erred by 12% and RPBE by 5%. They take the lowest calculated coverage, which can be below the measured one. In r²SCAN+rVV10, eight changes of a work function, ionisation energy or electron affinity were off by a mean 38% (0.51 eV, against a mark of 25%), and 11 of 12 measured signs were right. The largest error was 87% (2.6 eV), for O on diamond, where the search found a rebuilt layer that the real surface needn't have. Against nine measured enthalpies of reactions among main-group gases, the bare electronic energies were off by a mean 2% (0.16 eV) in r²SCAN+rVV10, 8% in RPBE, 5% in rev-vdW-DF2 and 2% in HSE06. Against four of tungsten's fluorides, which also lack spin–orbit coupling, r²SCAN+rVV10 overbound by a mean 7% (0.9 eV). Removal energies haven't been checked against measurements, and aren't etch rates. They can jump by several eV between coverages, with how well the hole heals. Of about 1,600 whose remaining atoms another calculation also reached, a fifth were over 10% lower with the rest in its lowest known form. RPBE's removal energies can be far below the others'. In one test each on Si, TiN and HfO₂, relaxing the slabs in RPBE at its own volume raised them by 1, 5 and 19% (up to 0.65 eV), which closed under a fifth of that difference. A second search, twice as hard and from another seed, ended over 0.05 eV a cell above or below the first in 3 of 78 plain overlayers, and in 33 of 76 rebuilt layers. Those 33 differed by a median 3% of the mean reaction energy (0.04 eV), and four by over 10%. On the same structures and one k-point, VASP differed from our DFT code by a mean 0.7% in both 173 reaction energies (0.01 eV) and 100 removal energies (0.03 eV).", "doubts": ["Some of these results are doubtful; see the notes after them."], "lowest_structure_in_r²SCAN+rVV10": "The added atoms lie on the surface, and break none of its back bonds.", "reaction_energies_eV (negative is downhill)": [{"reaction": "1/2 S₂(g) → S(surface)", "mean_from_the_starting_surface": {"r²SCAN+rVV10": -3.72, "RPBE": -3.01, "rev-vdW-DF2": -3.53}, "methods_on_its_sign": "they agree"}, {"reaction": "S(g) → S(surface)", "mean_from_the_starting_surface": {"r²SCAN+rVV10": -6.15, "RPBE": -5.35, "rev-vdW-DF2": -5.99}, "methods_on_its_sign": "they agree"}, {"reaction": "H₂S(g) → S(surface) + H₂(g)", "mean_from_the_starting_surface": {"r²SCAN+rVV10": -2.91, "RPBE": -2.24, "rev-vdW-DF2": -2.76}, "methods_on_its_sign": "they agree"}], "taking_off_an_atom": {"about": "The energy to take one atom of the surface into the gas, alone or with ligands from within 5 Å. PET-MAD-S ranked up to 12 unlike atoms that have enough within that reach, mostly with only their own and the nearest others, and DFT relaxed what the easiest of those left behind. That had no further search, so each value is an upper bound on its reaction's energy in this cell. A lone atom was taken from a modified site. Bonds and moves are net changes, since a like atom can drop into the hole. Only these products were tried.", "from_this_surface": [{"leaves_as": "Mo(g)", "its_unpaired_electrons_in_r²SCAN+rVV10": 6, "energy_eV": {"r²SCAN+rVV10": 6.9, "RPBE": 6.34, "rev-vdW-DF2": 7.58}, "methods_on_the_sign": "they agree", "bonds_cut": {"Mo–Mo": 5, "Mo–S": 1}, "atoms_tried": 2, "largest_move_of_the_rest_Å": 0.15, "doubts": ["Some of these results are doubtful; see the notes after them."], "notes_on_the_results": {"doubts": ["It's magnetic in r²SCAN+rVV10 (1.5 μB over all atoms) but hardly or not at all in RPBE, so that may be r²SCAN's known excess of magnetism.", "In r²SCAN+rVV10 the program warned of: unconfirmed state.", "In RPBE the program warned of: unconfirmed state.", "In rev-vdW-DF2 the program warned of: unconfirmed state."]}}], "from_the_starting_surface": [{"leaves_as": "Mo(g)", "its_unpaired_electrons_in_r²SCAN+rVV10": 6, "energy_eV": {"r²SCAN+rVV10": 7.0, "RPBE": 6.47, "rev-vdW-DF2": 7.65}, "methods_on_the_sign": "they agree", "bonds_cut": {"Mo–Mo": 5}, "atoms_tried": 3, "largest_move_of_the_rest_Å": 0.06, "doubts": ["Some of these results are doubtful; see the notes after them."], "notes_on_the_results": {"doubts": ["It's magnetic in r²SCAN+rVV10 (1.6 μB over all atoms) but hardly or not at all in RPBE, so that may be r²SCAN's known excess of magnetism.", "In r²SCAN+rVV10 the program warned of: unconfirmed state.", "In RPBE the program warned of: unconfirmed state.", "In rev-vdW-DF2 the program warned of: unconfirmed state."]}}]}, "the_modified_layer": {"about": "All in r²SCAN+rVV10, as means over each group. For the surface's own atoms, two numbers are the values before and after the modification. Bonds are judged by distance. A back bond joins two of the starting surface's atoms, other than H and terminal groups, and counts as broken once it's 25% longer or another atom has gone into it. ICOHP (more negative for a stronger covalent bond, and not a bond energy) and the bond order ICOBI come from our DFT code's own, still provisional projection, and compare only between bonds of the same elements. Bader's charges are left out where their basins are in doubt. Löwdin's depend on the projection, and show only trends.", "added_atoms": [{"atoms": "1 S, bonded to 4 Mo", "height_over_those_Å": 1.58, "Bader_charge_e": -0.98, "Löwdin_charge_e": -0.41, "S–Mo": {"length_Å": 2.527, "range_Å": [2.51, 2.57], "ICOHP_eV": -2.41, "ICOBI": 0.38}}], "lowest_and_highest_added_atom_over_the_starting_top_Å": [1.05, 1.05], "mean_distance_to_the_nearest_like_added_atom_Å": {"S": 8.89}, "the_surface's_atoms": [{"atoms": "4 Mo, bonded to 1 S of the added atoms", "rise_Å": 0.01, "Bader_charge_e": [-0.05, 0.15], "change_of_Löwdin_charge_e": 0.09, "back_bonds_an_atom": {"before": 6.0, "kept": 6.0}, "kept_back_bonds": {"to": "Mo", "length_Å": [2.679, 2.695], "ICOHP_eV": [-2.32, -2.19], "ICOBI": [0.636, 0.589]}}], "broken_back_bonds_in_the_cell": 0, "the_cell's_net_and_summed_absolute_moments_μB": {"before": [0.0, 1.5], "after": [-0.11, 1.5], "note": "1.3 of that last sum lies on the held atoms at the slab's back, and not in the modified layer."}}, "levels_eV": {"work_function_before_and_after": {"r²SCAN+rVV10": [4.2, 4.26], "RPBE": [3.93, 4.0], "rev-vdW-DF2": [4.35, 4.42]}, "its_change": {"r²SCAN+rVV10": 0.06, "RPBE": 0.07, "rev-vdW-DF2": 0.06}}, "other_structures": {"others_that_r²SCAN+rVV10_relaxed_to_within_0.01_to_0.2_eV_a_cell": 0, "some_with_other_sites_or_bonds (which needn't be the next lowest)": [{"r²SCAN+rVV10_energy_above_this_one_eV_a_cell": 0.22, "added_atoms": "1 S bonded to 2 Mo. Broken bonds of the surface's own: 0."}]}, "structure": {"about": "Relaxed in r²SCAN+rVV10, in Cartesian Å, and without its 32 deepest atoms.", "cell": [[10.891, 0.0, 0.0], [0.0, 8.893, 0.0], [0.0, 0.0, 28.0]], "added": ["S 8.51 6.67 11.83"], "others": ["Mo 6.28 0.03 10.80", "Mo 6.28 4.42 10.80", "Mo 0.91 4.42 10.79", "Mo 0.91 0.03 10.79", "Mo 9.06 8.88 10.79", "Mo 9.06 4.46 10.79", "Mo 3.61 8.89 10.78", "Mo 3.61 4.45 10.78", "Mo 10.01 6.67 9.74", "Mo 7.27 2.22 9.73", "Mo 1.80 6.67 9.71", "Mo 4.54 2.22 9.71", "Mo 1.82 2.22 9.71", "Mo 9.99 2.22 9.71", "Mo 4.52 6.67 9.70", "Mo 7.19 6.67 9.68", "Mo 0.06 4.43 8.42", "Mo 0.06 0.01 8.42", "Mo 5.51 0.01 8.42", "Mo 5.51 4.44 8.42", "Mo 8.23 4.45 8.41", "Mo 8.23 8.89 8.41", "Mo 2.79 4.45 8.40", "Mo 2.79 8.89 8.40", "Mo 9.10 6.67 7.17", "Mo 0.93 6.67 7.16", "Mo 9.11 2.22 7.15", "Mo 3.66 6.67 7.15", "Mo 6.38 2.22 7.15", "Mo 3.66 2.22 7.15", "Mo 0.94 2.22 7.14", "Mo 6.37 6.67 7.12"]}, "notes_on_the_results": {"doubts": ["It's magnetic in r²SCAN+rVV10 (1.5 μB over all atoms) but hardly or not at all in RPBE, so that may be r²SCAN's known excess of magnetism.", "Of the starting surface: It's magnetic in r²SCAN+rVV10 (1.5 μB over all atoms) but hardly or not at all in RPBE, so that may be r²SCAN's known excess of magnetism."]}, "run_times": ["r²SCAN+rVV10 relaxation of the starting surface in our DFT code, with other functionals' single points (64 atoms): 2,673 s on 32 vCPUs (AMD EPYC).", "r²SCAN+rVV10 relaxations of a gas in our DFT code, with other functionals' single points, 5 runs (1 to 3 atoms): 29 to 924 s each on 8 vCPUs (AMD EPYC).", "relaxations with the treatment undone, on the learned potential PET-MAD-S (1.6): 21 s on 32 vCPUs (Intel Xeon).", "r²SCAN+rVV10 relaxations of the surfaces that products leave behind, in our DFT code, with other functionals' single points, 2 runs (63 to 64 atoms): 2,198 to 6,236 s each on 32 vCPUs (AMD EPYC, Intel Xeon).", "basin hopping on the learned potentials PET-MAD-XS and PET-MAD-S (1.6), 2 runs (65 atoms): 452 to 564 s each on 16 vCPUs (AMD EPYC).", "r²SCAN+rVV10 relaxations of a coverage's candidates in our DFT code, with other functionals' single points (65 atoms): 13,996 s on 32 vCPUs (Intel Xeon)."]}